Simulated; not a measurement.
{"material": "amorphous SiO₂/largely crystalline HfO₂ with an oxide layer of Ra", "family": "dipole layers between amorphous silica and largely crystalline hafnia", "design": {"dopant": "Ra", "codopant": null, "share": 50}, "added_cations_1e14_per_cm2": {"Ra": 7.26}, "method": "Learned potentials made this structure. NEP89 quenched the two films, and PET-MAD relaxed them, and then, with every mass set to 25 u, melted the middle of the stack at 5000 K, held it at 3200 K for 4.5 ps, cooled it to 1400 K in 9 ps and then to 100 K, and relaxed it. r²SCAN at 500 eV (PAW, Γ point, dipole correction) then relaxed it for up to 12 steps, towards 0.12 eV/Å. Atoms tagged 0 stayed where the potentials put them, and those tagged 2 moved as one body. The undoped stacks' and crystalline oxides' values were calculated beforehand in the DFT code, with the same PAW files. A threshold shift is the vacuum step of a blank, which is the same stack with a layer of HfO₂, less this stack's.", "check_against_measurements": "This method missed its check: for six elements, differences between mean shifts were 0.32 V off, where 0.25 was allowed and predicting no change gives 0.44. That supports a large change's direction, and not its size. The other quantities are unchecked. No measured shift was compared for Ra.", "limits": "There is no silicon channel, gate metal or fixed charge, and the layer was put at the interface by hand. The potentials have no explicit long-range electrostatics. PET-MAD's energies favour large dipoles more than r²SCAN's do, so it probably exaggerates differences between layers. The slab's free faces can set its gap. The melt's height is fixed by an assumed volume for each oxide, which the added thickness mostly repeats.", "note": "This is one small glass. Its step scatters from glass to glass by 0.6 to 1.2 V, depending on the layer, so only the mean of many is a prediction. A state's shares are as the DFT code divides it among the atoms, and another division would give other shares.", "zero_of_the_shifts": "The blank only adds HfO₂ to HfO₂, which should shift nothing, yet its vacuum step lies 0.26 ± 0.05 V from that of the stack with no layer, for an unknown cause. So the zero of these shifts is unsure by about that much, and those from the blank were mostly more negative than the measured ones.", "threshold_shift_of_all_cells_V": {"mean": -1.057, "standard_error": 0.083, "cells": 127, "mean_from_the_stack_with_no_layer": -0.793}, "r2SCAN": {"vacuum_step_hafnia_less_silica_eV": -0.833, "slab_gap_eV": 3.617, "highest_filled_state_shares": {"Si": 0.0, "O": 0.93, "Hf": 0.04, "Ra": 0.03}, "lowest_empty_state_shares": {"Si": 0.02, "O": 0.51, "Hf": 0.08, "Ra": 0.38}, "threshold_shift_V": -1.08, "largest_force_left_eV_per_angstrom": 0.444, "dopants": {"Ra": {"effective_coordination_number": 6.08, "oxygen_bond_angstrom": 2.779, "share_of_its_oxygens_on_Si": 0.3, "share_of_its_oxygens_on_Hf": 0.76}}, "Si_O_Si_bridges": 44, "oxygens_on_one_Si": 8, "O_O_bonds": 0}, "structure_from_the_learned_potentials": {"cell_angstrom": [10.5, 10.5, 30.0], "elements": "Si Si O O O O Si Si O Si Si Si O O Si O O O O O Si Si Si O Si Si O O Si Si O Si O O O O O Si Si O O O O O O O O O O O Si O Si O O O Si O O O Si O O O O O O O O Si Si O O O O O O O O Hf Hf O Hf Hf O O Hf O O Hf Hf O O O Hf O O O O O O O Hf O O Hf Hf Hf Hf O O Hf Hf O O O Hf Hf O O O O O O Hf O O Hf Hf O O O O Hf O O Hf O O O Hf O Hf O Ra O O Ra O O Ra Ra O O Ra O Ra Ra O Ra", "tags": "0101000101110111110101010110000011101111000110111011010110100001100110101222221122222221122112121212111111122221122122211121221212122111112211111111111111111111", "positions_angstrom": [[0.085, 1.847, 6.243], [1.155, 8.264, 9.262], [5.733, 1.923, 8.906], [9.656, 0.341, 11.385], [9.48, 2.924, 5.612], [9.494, 8.159, 6.183], [8.336, 3.964, 6.239], [0.403, 0.669, 12.411], [6.788, 7.422, 5.953], [3.75, 4.406, 11.152], [5.639, 1.034, 10.365], [2.999, 9.923, 11.208], [6.843, 3.628, 5.664], [3.591, 6.037, 11.055], [4.494, 7.406, 11.12], [2.462, 3.913, 12.008], [5.876, 6.998, 11.857], [0.435, 2.256, 12.752], [8.656, 5.58, 6.134], [0.036, 10.299, 13.734], [0.212, 9.227, 6.534], [9.016, 4.259, 11.221], [4.4, 2.756, 8.51], [7.895, 3.328, 11.987], [8.275, 7.118, 6.615], [8.842, 8.007, 9.488], [1.875, 9.254, 10.282], [4.267, 8.167, 5.172], [3.259, 9.254, 5.922], [3.869, 7.798, 8.29], [1.657, 8.867, 5.811], [5.261, 3.991, 5.925], [3.028, 10.416, 14.603], [8.042, 7.987, 10.903], [1.293, 4.268, 14.328], [4.216, 2.88, 5.3], [3.763, 8.633, 11.93], [3.298, 0.713, 15.962], [7.491, 6.703, 11.707], [3.753, 3.499, 9.815], [1.594, 2.156, 5.694], [10.28, 0.24, 6.047], [2.362, 7.375, 8.718], [4.782, 7.927, 9.62], [1.98, 0.366, 12.058], [8.092, 7.309, 8.235], [8.437, 1.612, 9.407], [4.179, 0.277, 10.46], [5.176, 4.305, 11.975], [3.715, 9.208, 7.492], [6.312, 3.187, 12.493], [8.826, 9.588, 9.194], [5.203, 6.975, 5.851], [6.336, 3.282, 14.089], [8.313, 3.641, 7.819], [10.253, 4.635, 12.237], [8.486, 0.254, 10.229], [0.012, 2.103, 7.844], [10.357, 7.444, 9.809], [4.516, 6.73, 7.29], [3.172, 1.799, 5.971], [5.078, 5.465, 5.225], [3.427, 1.845, 7.582], [8.067, 5.497, 10.773], [9.814, 3.654, 9.961], [3.462, 0.288, 5.414], [4.916, 3.97, 7.537], [5.69, 1.911, 11.729], [6.91, 0.045, 10.632], [9.313, 2.744, 8.713], [1.06, 3.77, 12.836], [0.502, 9.185, 8.152], [9.272, 2.76, 16.788], [4.335, 4.299, 23.016], [1.858, 2.543, 24.773], [4.668, 6.048, 24.827], [9.917, 2.541, 24.828], [1.859, 6.046, 24.774], [0.019, 1.351, 19.204], [6.779, 5.945, 17.759], [3.225, 9.545, 23.3], [7.107, 9.547, 24.772], [5.812, 7.794, 24.402], [0.561, 4.291, 24.403], [4.335, 0.796, 23.016], [1.807, 7.796, 22.815], [0.56, 7.792, 24.402], [2.298, 8.077, 15.744], [8.011, 7.2, 18.753], [0.563, 0.792, 24.403], [8.476, 9.544, 23.3], [5.176, 4.674, 17.378], [7.891, 4.447, 18.842], [9.587, 0.793, 23.015], [3.846, 5.7, 18.708], [7.058, 7.792, 22.815], [5.096, 7.907, 15.113], [1.858, 9.544, 24.773], [0.735, 9.729, 20.688], [7.109, 6.047, 24.775], [0.262, 7.681, 19.029], [10.365, 8.569, 16.272], [1.122, 7.14, 17.258], [5.613, 5.494, 19.846], [7.696, 1.43, 18.777], [1.752, 7.912, 20.623], [1.606, 4.463, 20.732], [3.224, 6.048, 23.301], [5.81, 0.794, 24.403], [4.667, 9.544, 24.827], [7.105, 2.544, 24.772], [4.105, 8.347, 16.656], [0.235, 1.027, 21.147], [9.918, 6.042, 24.825], [1.807, 4.295, 22.817], [5.718, 10.383, 19.718], [8.474, 2.542, 23.301], [8.475, 6.043, 23.3], [4.665, 2.548, 24.828], [8.368, 9.946, 21.113], [8.594, 2.492, 21.125], [3.056, 6.091, 20.956], [9.585, 4.29, 23.016], [2.821, 4.078, 19.166], [3.225, 2.547, 23.3], [7.057, 0.794, 22.816], [5.791, 2.614, 20.688], [5.81, 4.296, 24.404], [6.888, 4.272, 20.709], [7.055, 4.296, 22.817], [2.749, 5.837, 16.945], [1.808, 0.797, 22.816], [9.586, 7.794, 23.013], [9.541, 6.021, 19.517], [2.767, 7.674, 18.689], [8.279, 5.805, 21.144], [7.023, 0.966, 20.653], [7.291, 6.169, 15.926], [4.336, 7.796, 23.014], [9.917, 9.542, 24.827], [9.181, 2.754, 18.71], [10.492, 4.148, 19.524], [1.179, 9.693, 15.246], [3.264, 9.236, 21.182], [9.046, 4.672, 14.875], [10.313, 5.7, 17.34], [0.503, 6.198, 20.959], [3.419, 0.839, 19.573], [8.015, 6.562, 13.197], [5.268, 7.326, 17.917], [9.14, 9.598, 18.486], [5.777, 8.051, 20.622], [1.71, 2.44, 21.078], [4.373, 10.343, 16.889], [7.508, 8.556, 14.608], [3.718, 2.237, 15.997], [6.23, 2.301, 16.665], [4.412, 5.387, 14.634], [1.785, 0.484, 16.685], [1.48, 3.421, 16.846]]}, "structure_after_r2SCAN": {"cell_angstrom": [10.5, 10.5, 30.0], "elements": "Si Si O O O O Si Si O Si Si Si O O Si O O O O O Si Si Si O Si Si O O Si Si O Si O O O O O Si Si O O O O O O O O O O O Si O Si O O O Si O O O Si O O O O O O O O Si Si O O O O O O O O Hf Hf O Hf Hf O O Hf O O Hf Hf O O O Hf O O O O O O O Hf O O Hf Hf Hf Hf O O Hf Hf O O O Hf Hf O O O O O O Hf O O Hf Hf O O O O Hf O O Hf O O O Hf O Hf O Ra O O Ra O O Ra Ra O O Ra O Ra Ra O Ra", "tags": "0101000101110111110101010110000011101111000110111011010110100001100110101222221122222221122112121212111111122221122122211121221212122111112211111111111111111111", "positions_angstrom": [[0.085, 1.847, 6.243], [1.15, 8.259, 9.265], [5.733, 1.923, 8.906], [9.666, 0.352, 11.313], [9.48, 2.924, 5.612], [9.494, 8.159, 6.183], [8.336, 3.964, 6.239], [0.349, 0.656, 12.428], [6.788, 7.422, 5.953], [3.716, 4.405, 11.177], [5.619, 1.02, 10.366], [2.961, 9.916, 11.22], [6.843, 3.628, 5.664], [3.605, 6.026, 11.002], [4.493, 7.398, 11.119], [2.393, 3.959, 12.005], [5.874, 7.02, 11.853], [0.397, 2.251, 12.684], [8.656, 5.58, 6.134], [-0.156, 10.368, 13.747], [0.212, 9.227, 6.534], [8.959, 4.262, 11.276], [4.4, 2.756, 8.51], [7.829, 3.346, 12.048], [8.275, 7.118, 6.615], [8.835, 7.999, 9.504], [1.86, 9.275, 10.25], [4.267, 8.167, 5.172], [3.259, 9.254, 5.922], [3.869, 7.798, 8.29], [1.657, 8.867, 5.811], [5.261, 3.991, 5.925], [2.512, 10.704, 14.768], [8.058, 8.002, 10.918], [1.245, 4.168, 14.368], [4.216, 2.88, 5.3], [3.722, 8.615, 11.902], [2.96, 0.756, 16.208], [7.494, 6.762, 11.784], [3.757, 3.497, 9.821], [1.594, 2.156, 5.694], [10.28, 0.24, 6.047], [2.362, 7.375, 8.718], [4.782, 7.931, 9.611], [1.924, 0.31, 12.088], [8.092, 7.309, 8.235], [8.429, 1.579, 9.326], [4.145, 0.281, 10.467], [5.096, 4.263, 12.058], [3.715, 9.208, 7.492], [6.249, 3.152, 12.545], [8.82, 9.57, 9.162], [5.203, 6.975, 5.851], [6.253, 3.162, 14.138], [8.313, 3.641, 7.819], [10.196, 4.637, 12.283], [8.481, 0.245, 10.191], [0.012, 2.103, 7.844], [10.356, 7.423, 9.786], [4.516, 6.73, 7.29], [3.172, 1.799, 5.971], [5.078, 5.465, 5.225], [3.427, 1.845, 7.582], [8.034, 5.524, 10.854], [9.736, 3.64, 9.996], [3.462, 0.288, 5.414], [4.916, 3.97, 7.537], [5.677, 1.875, 11.739], [6.898, 0.041, 10.574], [9.313, 2.744, 8.713], [0.998, 3.754, 12.854], [0.502, 9.185, 8.152], [8.88, 2.856, 17.063], [3.814, 4.497, 23.325], [1.337, 2.742, 25.082], [4.146, 6.247, 25.136], [9.396, 2.74, 25.137], [1.337, 6.244, 25.083], [-0.428, 1.554, 19.545], [6.379, 5.987, 17.986], [2.703, 9.744, 23.609], [6.586, 9.746, 25.081], [5.291, 7.993, 24.711], [0.04, 4.489, 24.712], [3.814, 0.995, 23.326], [1.286, 7.995, 23.124], [0.039, 7.991, 24.711], [1.796, 8.304, 15.881], [7.6, 7.291, 18.96], [0.042, 0.99, 24.712], [7.954, 9.743, 23.609], [4.792, 4.707, 17.639], [7.479, 4.596, 19.192], [9.066, 0.992, 23.324], [3.483, 5.815, 18.899], [6.536, 7.99, 23.124], [4.713, 7.66, 15.162], [1.337, 9.742, 25.082], [0.283, 9.849, 20.899], [6.588, 6.246, 25.084], [-0.199, 7.698, 19.253], [9.894, 8.84, 16.556], [0.702, 7.33, 17.437], [5.149, 5.605, 20.109], [7.246, 1.628, 19.067], [1.311, 8.021, 20.9], [1.145, 4.636, 21.008], [2.702, 6.246, 23.61], [5.289, 0.993, 24.712], [4.145, 9.743, 25.136], [6.584, 2.742, 25.081], [3.706, 8.147, 16.647], [-0.242, 1.087, 21.452], [9.397, 6.241, 25.134], [1.286, 4.494, 23.126], [5.256, 10.539, 20.058], [7.953, 2.74, 23.61], [7.953, 6.241, 23.609], [4.143, 2.747, 25.138], [8.017, 10.261, 21.435], [8.004, 2.8, 21.438], [2.561, 6.224, 21.393], [9.064, 4.489, 23.326], [2.308, 4.319, 19.375], [2.703, 2.746, 23.609], [6.536, 0.993, 23.125], [5.262, 2.772, 21.034], [5.288, 4.495, 24.713], [6.407, 4.382, 21.032], [6.533, 4.495, 23.126], [2.613, 6.24, 17.02], [1.286, 0.996, 23.124], [9.064, 7.992, 23.322], [9.016, 6.183, 19.94], [2.319, 7.633, 19.086], [7.747, 6.028, 21.484], [6.531, 1.16, 20.926], [6.998, 6.002, 16.169], [3.815, 7.995, 23.323], [9.396, 9.741, 25.136], [8.76, 2.928, 18.972], [10.069, 4.416, 19.686], [0.741, 9.918, 15.484], [2.751, 9.403, 21.486], [8.829, 4.622, 14.924], [10.153, 5.803, 17.061], [0.001, 6.354, 21.34], [2.938, 1.006, 19.778], [7.998, 6.651, 13.279], [4.914, 7.415, 18.081], [8.689, 9.733, 18.806], [5.228, 8.162, 20.876], [1.237, 2.625, 21.374], [4.001, 10.202, 16.934], [7.256, 8.305, 14.997], [3.462, 2.266, 16.324], [5.993, 2.35, 16.816], [4.073, 5.036, 14.834], [1.462, 0.62, 16.998], [1.146, 3.548, 17.059]]}, "run_times": ["melt and quench of 2 cells with the learned potential PET-MAD, 64 runs (160 atoms): 1,939 to 7,159 s each on 4 vCPUs (AMD EPYC, Intel Xeon).", "r²SCAN relaxation, 127 runs (160 atoms): 325 to 2,593 s each on 16 vCPUs (AMD EPYC, Intel Xeon).", "HSE06 single point, 4 runs (160 atoms): 514 to 801 s each on 16 vCPUs (AMD EPYC, Intel Xeon)."]}